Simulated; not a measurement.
{"formula": "HfTi3P4", "space_group": "P3m1", "property": "Bader charges", "method": {"name": "r²SCAN, with Bader's analysis of the density", "program": "our DFT code", "known_error": "In our tests on over 100 crystals, our DFT code's and VASP's mean charges of an element differed by 0.01 e in the median, and by about 0.3 e at most, in perchlorates, where our DFT code's match a calculation with all the electrons."}, "notes": ["Sites are numbered by element in the order of the structure's list, and are given only where an element's atoms differ by 0.05 e or more.", "A Bader charge is not an oxidation state: in a salt it's usually smaller, and in an alloy it also counts how the atoms share the space.", "Our own script averages the atoms' charges, and gives any maximum of the density on a bond between two like atoms of a non-metal or metalloid to those atoms.", "Electrons between the atoms, as in an electride, count as an atom's unless the density has a maximum there.", "The values leave out spin–orbit coupling."], "values": {"mean_charges_e": {"Hf": 1.75, "Ti": 1.52, "P": -1.58}, "charges_of_unlike_sites_e": {"P1": -1.41, "P2": -1.52, "P3": -1.64, "P4": -1.74}, "mean_basin_volumes_Å3": {"Hf": 12.9, "Ti": 9.7, "P": 21.7}}, "structure": {"cell": {"a": 3.546, "c": 11.839}, "sites": [["Hf", "1a", 0, 0, 0], ["Ti", "1a", 0, 0, 0.2725], ["Ti", "1b", "1/3", "2/3", 0.4985], ["Ti", "1b", "1/3", "2/3", 0.7603], ["P", "1a", 0, 0, 0.6292], ["P", "1b", "1/3", "2/3", 0.1413], ["P", "1c", "2/3", "1/3", 0.3854], ["P", "1c", "2/3", "1/3", 0.872]], "relaxed_in": "r²SCAN", "starting_structure": "a calculated one from the Open Quantum Materials Database"}, "ground_state": {"method": "r²SCAN", "program": "our DFT code", "energy_above_hull_meV_per_atom": 7, "magnetic_order": "none"}, "run_times": {"this_property": ["Our DFT code, r²SCAN single point with Bader charges (8 atoms, 960 k-points): 26 s on 4 vCPUs (AMD EPYC)."]}}